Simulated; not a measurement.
{"formula": "AgIr5S8", "space_group": "F-43m", "property": "Bader charges", "method": {"name": "r²SCAN, with Bader's analysis of the density", "program": "our DFT code", "known_error": "In our tests on over 100 crystals, our DFT code's and VASP's mean charges of an element differed by 0.01 e in the median, and by about 0.3 e at most, in perchlorates, where our DFT code's match a calculation with all the electrons."}, "notes": ["Sites are numbered by element in the order of the structure's list, and are given only where an element's atoms differ by 0.05 e or more.", "A Bader charge is not an oxidation state: in a salt it's usually smaller, and in an alloy it also counts how the atoms share the space.", "Our own script averages the atoms' charges, and gives any maximum of the density on a bond between two like atoms of a non-metal or metalloid to those atoms.", "Electrons between the atoms, as in an electride, count as an atom's unless the density has a maximum there.", "The values leave out spin–orbit coupling.", "The remaining notes are on the crystal's structure and ground state.", "The magnetic orders were compared without spin–orbit coupling, which is strong on Ir, and can change which is lowest.", "r²SCAN can give a metal moments that are too large, or that the real one lacks, and can choose the wrong order."], "caution": "The crystal's structure or ground state is in some doubt; see the notes after the results.", "values": {"mean_charges_e": {"Ag": 0.43, "Ir": 0.56, "S": -0.4}, "charges_of_unlike_sites_e": {"Ir1": 0.4, "Ir2": 0.6}, "mean_basin_volumes_Å3": {"Ag": 20.4, "Ir": 17.0, "S": 18.0}}, "structure": {"cell": {"a": 9.994}, "sites": [["Ag", "4a", 0, 0, 0], ["Ir", "4c", 0.25, 0.25, 0.25], ["Ir", "16e", 0.6263, 0.6263, 0.6263], ["S", "16e", 0.3855, 0.3855, 0.3855], ["S", "16e", 0.8594, 0.8594, 0.8594]], "relaxed_in": "r²SCAN", "starting_structure": "a calculated one from the Alexandria database"}, "ground_state": {"method": "r²SCAN", "program": "our DFT code", "energy_above_hull_meV_per_atom": 104, "magnetic_order": "ferromagnetic"}, "notes_on_the_results": {"notes": ["The remaining notes are on the crystal's structure and ground state.", "The Ir ions lie on a symmetry axis and, by a rough count from the net moment, may have their d level partly filled. Uniform strains that split it led to no clearly lower state, but no run started from a Jahn–Teller distortion that alternates from ion to ion. So r²SCAN could have missed a gap that needs such a distortion, or an order of the orbitals or charges."]}, "run_times": {"this_property": ["Our DFT code, r²SCAN single point with Bader charges (14 atoms, 7×7×7 k-mesh, spin-polarised): 51 s on 4 vCPUs (AMD EPYC)."]}}